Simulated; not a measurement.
{"subject": "Diffusion of one W adatom on Hf(0001)", "series": ["Adatoms on Hf(0001), in which the adatom changes", "W adatoms on metals' close-packed faces, in which the substrate's metal changes"], "substrate": "The cell has Hf₆₄ and one adatom, in 12.64 × 12.64 Å at 60°, and is 22.8 Å high. It was cut from the hcp crystal (a = 3.160 Å in PBEsol, and r²SCAN+rVV10's c/a of 1.577), with close-packed rows along x, and its lowest 32 atoms are held. The clean slab was relaxed in each semilocal method, also from one random shake, which found nothing lower by over 0.02 eV. No other reconstruction was tried, whatever the real face does.", "method": {"PBEsol": "Plane-wave PAW in the DFT code, with a cutoff of 420 eV (the middle of a smooth one), 3 × 3 k-points centred on Γ, Gaussian smearing of 0.15 eV extrapolated to zero, and a dipole correction. Spin is collinear, with a free moment. Each site and saddle is converged to 0.03 eV/Å on DFT's own forces, and each saddle's DFT curvature along its path is negative or nearly zero, unless a doubt says otherwise. Forces had an SCF tolerance of 1e-6 eV an atom, which is looser than the default. Each energy had the default, and the program's search for lower electronic states. In a magnetic slab that search keeps the order of the slab's moments.", "r²SCAN+rVV10": "Converged in the same way at its own lattice constant (+0.8%), with a cutoff of 450 eV. PBEsol's points didn't give its barriers, so it had a search of its own, from those paths.", "RPBE": "Converged in the same way at its own lattice constant (+2.3%), with a cutoff of 420 eV. Its points began at PBEsol's, and it had no search of its own for other sites or paths.", "search": "The learned potential PET-MAD-S v1.6.0 and then PET-OMAD-S v1.0.0, corrected to this case's 38 PBEsol points, proposed the structures. From 6 unlike places it found 1 site and traced 2 paths between sites, and 3 exchanges with one surface atom, of which DFT followed the lowest if it came within about 0.6 eV of the hops. Every energy here is DFT's, but which sites a saddle joins, and the stability of each point in other directions, rest on that corrected potential.", "left_out": "The energies have no zero-point or thermal part, and no spin–orbit coupling. The cell is neutral, and the surface has no defects but those named."}, "known_errors": ["Against 87 measured barriers on flat faces, mostly of metals, r²SCAN+rVV10's median error is 26% (0.08 eV), more often too high than too low, which misses our mark of 20%. Between cases that share an adatom or a substrate and differ by over 0.1 eV, it has the right order in 169 of 186 pairs, with a mean error of 47% of the mean difference. The measurements have errors too, and those of different laboratories sometimes differ severalfold. On the 67 that all three have, the median errors are 25% in r²SCAN+rVV10, 26% in PBEsol and 19% in RPBE.", "Against 26 measured adsorption energies of metal atoms, nearly all on metals, r²SCAN+rVV10's median error is 26% (0.53 eV; always guessing the measured median gives 15%), and it binds too strongly in 21. That misses our mark of 10%.", "A harder search from other starts, begun on another potential, was made for 24 random cases of this sort. It changed none of 31 barriers by over 0.03 eV, and 2 more had a value in only one of the searches. Rearranged structures are only met by chance, and it met one over 0.1 eV below the usual search's lowest in 1 of those cases. In one its lowest site was 1.6 eV (20%) higher.", "In 15 random cases on flat metals, two more layers with a finer k-mesh and more vacuum changed barriers by a mean of 0.01 eV (2% of their mean size) and at most 0.03 eV, and adsorption energies by a mean of 0.04 eV (1% or less of their mean size) and at most 0.14 eV. In 1 case the larger cell gave no barrier. In one more the two cells' lowest sites were unlike structures, 2.8 eV apart.", "In 11 random cases on flat metals, a wider cell changed barriers by a mean of 0.01 eV (3% of their mean size) and at most 0.07 eV, and adsorption energies by a mean of 0.04 eV (1% of their mean size) and at most 0.11 eV. In one more the two cells' lowest sites were unlike structures, 1.1 eV apart."], "meanings": "An adsorption energy is from the clean slab and the free atom, and is negative where the atom binds. A barrier for hopping is the highest saddle on the lowest route that was found from the adatom's lowest site to a copy of it, less that site's energy. A structure counts as rearranged, and not as a site, if an atom of the slab has left its place, or if the adatom lies over 2 Å below where it would touch the slab from above (by covalent radii). In an exchange the adatom takes a surface atom's place, and that atom becomes the adatom. Its barrier also counts from the lowest site.", "doubts": ["Some of these results are doubtful; see the notes after them."], "energies_eV": {"barrier for hopping, in the easiest direction": {"PBEsol": 0.282, "r²SCAN+rVV10": 0.091, "RPBE": 0.126}, "barrier for exchange with a surface atom": {"PBEsol": 0.819, "RPBE": 1.088}, "adsorption energy": {"PBEsol": -6.162, "r²SCAN+rVV10": -5.323, "RPBE": -4.905}, "energy after an exchange, from the adatom's lowest site": {"PBEsol": -1.604}}, "agreement_between_methods": ["The barrier for hopping spans 0.191 eV among these 3 methods, or 115% of their mean size.", "The adsorption energy spans 1.257 eV among these 3 methods, or 23% of their mean size.", "Of the easiest hop and exchange, the easiest hop is lower in PBEsol and RPBE.", "They agree on the sign of each energy that more than one of them gives."], "rates_per_second": {"about": "At 25, 100, 250 and 400 °C, for crossing one copy of that saddle from the site that its barrier counts from, by transition-state theory with no tunnelling or recrossing. Every method takes PBEsol's prefactors, which treat the adatom alone, on a held slab, as a quantum harmonic oscillator. The prefactors haven't been checked against measurements, and an error of 0.1 eV in a barrier changes a rate 49-fold at 25 °C and 5.6-fold at 400 °C.", "hopping, in the easiest direction": {"prefactor": "1.8e12, 1.8e12, 1.8e12, 1.8e12 (from vibrations of 1.4, 2.6 and 4.1 THz at the site, and 2.2 and 3.9 THz across the saddle)", "note": "The barrier is under 3 kT from 100 °C in r²SCAN+rVV10, and from 250 °C in RPBE. The motion is then no longer by separate hops, and the rate is only a scale.", "PBEsol": "3.2e7, 2.9e8, 3.5e9, 1.4e10", "r²SCAN+rVV10": "5.3e10, 1.1e11, 2.4e11, 3.8e11", "RPBE": "1.4e10, 3.7e10, 1.1e11, 2.1e11", "fastest_over_slowest": "1.7e3, 3.8e2, 69, 27"}, "exchange with a surface atom": {"prefactor": "1.8e12, 1.8e12, 1.8e12, 1.8e12 (assumed to be that for hopping in the easiest direction, so these rates may be tenfold off or more)", "PBEsol": "2.6e-2, 1.6e1, 2.4e4, 1.4e6", "RPBE": "7.5e-7, 3.7e-3, 6.1e1, 1.3e4", "fastest_over_slowest": "3.5e4, 4.3e3, 3.9e2, 1.0e2"}}, "routes_in_PBEsol": {"barrier for hopping, in the easiest direction": "Routes of this height span the whole plane. On the corrected potential one of them has 2 moves, of 1.1 and 2.0 Å, and advances by (-1.6, 2.7) Å.", "barrier for exchange with a surface atom": "On the corrected potential the Hf atom that is pushed out ends 2.3 Å from where the adatom was."}, "sites_and_saddles_in_PBEsol": {"lowest site": {"place": "0.2 Å from a bridge", "nearest_neighbours_A": "2 Hf at 2.52, 1 Hf at 2.80", "height_over_the_clean_slab's_outermost_atom_A": 1.72, "most_displaced_atom_of_the_slab": "Hf, by 0.29 Å", "adatom's_Hirshfeld_moment_muB": 0.26, "cell's_moment_muB": 0.24, "change_in_the_work_function_eV": -0.12, "atoms_around_the_adatom_A": "W 0.00 0.00 0.00; Hf 0.60 -1.58 -1.86; Hf -1.07 1.31 -1.86; Hf 2.00 1.15 -1.59; Hf -2.39 -1.38 -1.53; Hf -1.02 -0.59 -4.18; Hf 3.75 -1.48 -1.67; Hf 0.59 3.98 -1.67"}, "saddle of the hop": {"energy_over_the_lowest_site_eV": 0.282, "place": "0.3 Å from an hcp hollow (above an atom of the second layer)", "nearest_neighbours_A": "1 Hf at 2.53, 2 Hf at 2.65", "height_over_the_clean_slab's_outermost_atom_A": 1.78, "most_displaced_atom_of_the_slab": "Hf, by 0.18 Å", "adatom's_Hirshfeld_moment_muB": 0.91, "cell's_moment_muB": 1.17, "change_in_the_work_function_eV": -0.12, "adatom's_rough_share_of_the_motion_along_the_path": 0.75, "atoms_around_the_adatom_A": "W 0.00 0.00 0.00; Hf 1.40 -0.81 -1.95; Hf -0.27 1.95 -1.77; Hf -1.83 -0.75 -1.77; Hf 2.89 1.92 -1.69; Hf -0.22 -3.46 -1.69"}, "saddle of the exchange": {"energy_over_the_lowest_site_eV": 0.819, "nearest_neighbours_A": "1 Hf at 2.40, 1 Hf at 2.43, 1 Hf at 2.63, 1 Hf at 2.83, 1 Hf at 2.87", "height_over_the_clean_slab's_outermost_atom_A": 0.45, "most_displaced_atom_of_the_slab": "Hf, by 0.97 Å, with its neighbours 1 W at 2.43, 1 Hf at 2.66, 1 Hf at 2.69, 1 Hf at 2.87, 1 Hf at 2.88, 1 Hf at 2.99 Å", "adatom's_Hirshfeld_moment_muB": 0.0, "change_in_the_work_function_eV": -0.03, "adatom's_rough_share_of_the_motion_along_the_path": 0.71, "atoms_around_the_adatom_A": "W 0.00 0.00 0.00; Hf -1.07 -2.14 -0.10; Hf 1.24 1.95 -0.74; Hf -2.40 1.04 -0.27; Hf 2.30 -1.61 -0.34; Hf 0.82 -0.71 -2.65; Hf -0.78 1.99 -2.77; Hf -2.26 -0.82 -2.65; Hf -0.86 3.89 -0.40"}, "end of the exchange": {"energy_over_the_lowest_site_eV": -1.604, "place": "in the place of the atom that it pushed out", "nearest_neighbours_A": "1 Hf at 2.47, 1 Hf at 2.66, 2 Hf at 2.88, 2 Hf at 2.95, 2 Hf at 2.96", "height_over_the_clean_slab's_outermost_atom_A": -0.36, "most_displaced_atom_of_the_slab": "Hf, by 2.02 Å, with its neighbours 1 W at 2.47, 2 Hf at 3.02 Å", "adatom's_Hirshfeld_moment_muB": 0.0, "change_in_the_work_function_eV": -0.4, "atoms_around_the_adatom_A": "W 0.00 0.00 0.00; Hf 0.98 -0.56 2.20; Hf -1.42 0.82 -2.09; Hf 1.85 0.73 -2.08; Hf 0.29 -1.96 -2.08; Hf -1.37 2.58 0.44; Hf -2.92 -0.10 0.44; Hf -1.18 -2.68 0.45; Hf 1.73 2.36 0.45; Hf 3.31 -0.20 0.32; Hf 1.83 -2.76 0.32; Hf 0.24 3.44 -1.94; Hf -2.86 -1.93 -1.94"}}, "in_the_other_searches": {"r²SCAN+rVV10": {"lowest site": {"place": "an fcc hollow (above no atom of the second layer)", "nearest_neighbours_A": "1 Hf at 2.63, 1 Hf at 2.66, 1 Hf at 2.67", "size_of_the_adatom's_moment_muB": 2.02}, "saddle of the easiest hop": {"place": "0.3 Å from an hcp hollow (above an atom of the second layer)", "nearest_neighbours_A": "1 Hf at 2.63, 1 Hf at 2.64, 1 Hf at 2.78", "size_of_the_adatom's_moment_muB": 2.18}}}, "clean_surface": {"work_function_eV": {"PBEsol": 4.44, "r²SCAN+rVV10": 4.34, "RPBE": 4.19}, "top_layer's_d_band_centre_from_the_Fermi_level_eV": {"PBEsol": {"Hf": 1.63}}, "largest_Hirshfeld_moment_of_an_atom_muB": {"PBEsol": 0.0, "r²SCAN+rVV10": 0.88, "RPBE": 0.59}}, "free_atom": {"moment_muB": {"PBEsol": 6.0, "r²SCAN+rVV10": 6.0, "RPBE": 6.0}, "note": "Each is that method's lowest state, while the real atom has 4 unpaired electrons (by ASE's table)."}, "notes_on_the_results": {"doubts": ["The search in PBEsol ended with a site or path that DFT hadn't converged and that might change a barrier.", "The separate search in r²SCAN+rVV10 gave a lower barrier for hopping in the easiest direction. Its saddle isn't quite PBEsol's, so the difference may be a missed path's, and not the functional's.", "For the lowest site, the program warned in RPBE that it couldn't confirm the electronic state as the lowest.", "The methods give the adatom unlike spins at its lowest site, with 0.3 μB in PBEsol, 2.0 μB in r²SCAN+rVV10 and 1.1 μB in RPBE.", "The clean slab is magnetic in r²SCAN+rVV10 (up to 0.88 μB on an atom) and RPBE (up to 0.59 μB on an atom), but not in PBEsol. That magnetism may be an error of the functional, which its values then carry."]}, "run_times": ["r²SCAN+rVV10 relaxation of a bulk metal in the DFT code (2 atoms): 16 s on 8 vCPUs (AMD EPYC).", "r²SCAN+rVV10 relaxation of a clean slab (64 atoms): 4,021 s on 16 vCPUs (AMD EPYC).", "PBEsol relaxation of a bulk metal in the DFT code (2 atoms): 10 s on 8 vCPUs (AMD EPYC).", "PBEsol relaxation of a clean slab, 2 runs (64 atoms): 178 to 655 s each on 16 vCPUs (AMD EPYC).", "search for sites and paths on the learned potential PET-MAD-S v1.6.0 (65 atoms): 112 s on 8 vCPUs (Intel Xeon).", "PBEsol single points that steer the search in the DFT code, 5 runs (65 atoms): 325 to 1,323 s each on 16 vCPUs (AMD EPYC, AMD EPYC 9755, Intel Xeon, Intel Xeon 6975P-C).", "search for sites and paths on the learned potential PET-OMAD-S v1.0.0, corrected to the DFT points so far, 9 runs (65 atoms): 121 to 354 s each on 8 vCPUs (AMD EPYC).", "PBEsol points that settle a minimum, and its search for lower states, in the DFT code, 2 runs (65 atoms): 1,403 to 2,231 s each on 16 vCPUs (Intel Xeon).", "PBEsol points that settle a saddle, and its search for lower states, in the DFT code, 5 runs (65 atoms): 1,061 to 3,612 s each on 16 vCPUs (AMD EPYC, Intel Xeon).", "PBEsol single point of a clean slab, with the search for lower states, in the DFT code (64 atoms): 679 s on 16 vCPUs (AMD EPYC).", "PBEsol states of a free atom in the DFT code (1 atoms): 13 s on 8 vCPUs (AMD EPYC).", "PBEsol single points for the adatom's vibrations in the DFT code, 2 runs (65 atoms): 902 to 2,027 s each on 16 vCPUs (AMD EPYC).", "r²SCAN+rVV10 single point of a clean slab, with the search for lower states, in the DFT code (64 atoms): 1,339 s on 16 vCPUs (AMD EPYC).", "r²SCAN+rVV10 states of a free atom in the DFT code (1 atoms): 31 s on 8 vCPUs (AMD EPYC).", "convergence of a site or saddle in the DFT code, with no result as it ran out of memory: 3,515 s on 16 vCPUs (Intel Xeon).", "r²SCAN+rVV10 points that settle a minimum, and its search for lower states, in the DFT code (65 atoms): 2,552 s on 32 vCPUs (AMD EPYC).", "r²SCAN+rVV10 points that settle a saddle, and its search for lower states, in the DFT code, 3 runs (65 atoms): 1,611 to 11,740 s each on 16 vCPUs (AMD EPYC, Intel Xeon).", "r²SCAN+rVV10 single points that steer the search in the DFT code (65 atoms): 1,271 s on 16 vCPUs (AMD EPYC 9755).", "r²SCAN+rVV10 points that settle a minimum, and its search for lower states, in the DFT code (65 atoms): 2,633 s on 16 vCPUs (Intel Xeon).", "RPBE relaxation of a bulk metal in the DFT code (2 atoms): 22 s on 8 vCPUs (AMD EPYC).", "RPBE relaxation of a clean slab, 2 runs (64 atoms): 407 to 859 s each on 16 vCPUs (AMD EPYC).", "RPBE single point of a clean slab, with the search for lower states, in the DFT code (64 atoms): 857 s on 16 vCPUs (AMD EPYC).", "RPBE states of a free atom in the DFT code (1 atoms): 13 s on 8 vCPUs (AMD EPYC).", "RPBE points that settle a minimum, and its search for lower states, in the DFT code (65 atoms): 3,226 s on 16 vCPUs (AMD EPYC).", "RPBE points that settle a saddle, and its search for lower states, in the DFT code, 2 runs (65 atoms): 2,135 to 3,433 s each on 16 vCPUs (AMD EPYC, Intel Xeon)."]}